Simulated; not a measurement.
{"formula": "C12H12N8NiO", "space_group": "P-1", "property": "Bader charges", "method": {"name": "r²SCAN+rVV10, with Bader's analysis of the density", "program": "our DFT code", "known_error": "In our tests on over 100 crystals, our DFT code's and VASP's mean charges of an element differed by 0.01 e in the median, and by about 0.3 e at most, in perchlorates, where our DFT code's match a calculation with all the electrons."}, "notes": ["Sites are numbered by element in the order of the structure's list, and are given only where an element's atoms differ by 0.05 e or more.", "A Bader charge is not an oxidation state: in a salt it's usually smaller, and in an alloy it also counts how the atoms share the space.", "Our own script averages the atoms' charges, and gives any maximum of the density on a bond between two like atoms of a non-metal or metalloid to those atoms.", "The remaining notes are on the crystal's structure and ground state.", "Without a U, the gap in r²SCAN+rVV10 of a compound with moments on an open d shell can be several times too narrow.", "r²SCAN+rVV10 can choose the wrong magnetic order, or give one to a crystal that really has none."], "caution": "The crystal's structure or ground state is in some doubt; see the notes after the results.", "structure": {"cell": {"a": 8.364, "b": 8.521, "c": 10.553, "alpha": 76.56, "beta": 75.01, "gamma": 89.09}, "sites": [["Ni", "1a", 0, 0, 0], ["Ni", "1b", 0, 0, 0.5], ["C", "2i", 0.0273, 0.5952, 0.3014], ["C", "2i", 0.1419, 0.1684, 0.4859], ["C", "2i", 0.1598, 0.2106, 0.1483], ["C", "2i", 0.1489, 0.8498, 0.5419], ["C", "2i", 0.1874, 0.6504, 0.2829], ["C", "2i", 0.2092, 0.795, 0.1834], ["C", "2i", 0.2046, 0.2931, 0.7998], ["C", "2i", 0.2788, 0.3385, 0.1113], ["C", "2i", 0.3054, 0.3941, 0.9737], ["C", "2i", 0.3251, 0.8955, 0.81], ["C", "2i", 0.4307, 0.135, 0.6859], ["C", "2i", 0.461, 0.9729, 0.7064], ["O", "2i", 0.4685, 0.5672, 0.6759], ["N", "2i", 0.0383, 0.2956, 0.7843], ["N", "2i", 0.0719, 0.8276, 0.1427], ["N", "2i", 0.1155, 0.1884, 0.0413], ["N", "2i", 0.2032, 0.3029, 0.9355], ["N", "2i", 0.2182, 1.0021, 0.8512], ["N", "2i", 0.2294, 0.2792, 0.4723], ["N", "2i", 0.2361, 0.7485, 0.572], ["N", "2i", 0.2838, 0.1479, 0.7735], ["H", "2i", 0.0446, 0.5104, 0.6325], ["H", "2i", 0.1038, 0.1342, 0.2468], ["H", "2i", 0.275, 0.5945, 0.336], ["H", "2i", 0.2792, 0.3959, 0.7287], ["H", "2i", 0.3165, 0.8774, 0.1396], ["H", "2i", 0.2984, 0.7684, 0.8552], ["H", "2i", 0.3357, 0.3836, 0.1773], ["H", "2i", 0.3864, 0.4872, 0.898], ["H", "2i", 0.3896, 0.6366, 0.6372], ["H", "2i", 0.4231, 0.3869, 0.3816], ["H", "2i", 0.4355, 0.0821, 0.3486], ["H", "2i", 0.499, 0.24, 0.6161]], "relaxed_in": "r²SCAN+rVV10", "starting_structure": "a measured one from the Crystallography Open Database"}, "values": {"mean_charges_e": {"Ni": 1.01, "C": 0.46, "O": -1.29, "N": -0.98, "H": 0.22}, "charges_of_unlike_sites_e": {"Ni1": 1.27, "Ni2": 0.75, "C1": 0.39, "C2": 0.84, "C3": 0.5, "C4": 0.84, "C5": 0.03, "C6": 0.49, "C7": 1.12, "C8": 0.0, "C9": 0.35, "C10": 0.51, "C11": 0.39, "C12": 0.02, "N1": -0.87, "N2": -0.79, "N3": -0.79, "N4": -0.86, "N5": -0.79, "N6": -1.44, "N7": -1.45, "N8": -0.86, "H1": 0.17, "H2": 0.12, "H3": 0.12, "H4": 0.21, "H5": 0.1, "H6": 0.1, "H7": 0.12, "H8": 0.17, "H9": 0.62, "H10": 0.62, "H11": 0.12, "H12": 0.16}, "mean_basin_volumes_Å3": {"Ni": 11.0, "C": 11.1, "O": 20.3, "N": 13.6, "H": 5.3}}, "ground_state": {"method": "r²SCAN+rVV10", "program": "our DFT code", "energy_above_hull_meV_per_atom": 270, "magnetic_order": "ferromagnetic", "kind_of_order_is_decided_in_this_method": false}, "notes_on_the_results": {"notes": ["The basins leave out 4% of the cell, where the density is under 0.001 electrons per bohr³.", "The remaining notes are on the crystal's structure and ground state.", "Its volume ends 5% smaller than in the measured structure from which it began. The calculation leaves out thermal and zero-point expansion.", "The magnetic order is undecided, since the lowest states are too close to rank with confidence. The spins lie 8.4 Å or more apart and hardly couple, so they would be paramagnetic at all but the lowest temperatures."]}, "run_times": {"this_property": ["Our DFT code, r²SCAN+rVV10 single point with Bader charges (68 atoms, 72 k-points, spin-polarised): 3.3 min on 16 vCPUs (Intel Xeon)."]}}